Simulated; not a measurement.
{"formula": "ZrTaS4", "space_group": "P2/m", "property": "electric field gradients and quadrupole couplings", "method": {"name": "r²SCAN+rVV10", "program": "dft", "known_error": "In our tests on 74 crystals, 83 quadrupole couplings of various elements lay typically 10% from the measured ones, and within 25% four times in five, though small ones can be far off."}, "notes": ["The gradients are for atoms at rest. Vzz is the tensor's principal value of largest size. A coupling is the size of eQVzz/h, for the isotope's tabulated quadrupole moment Q (Stone, IAEA, INDC(NDS)-0833, 2021). A site's number counts its element's sites in the structure's order.", "Spin–orbit coupling is left out, which can move the gradients at and beside Ta. In our tests it moved some heavy elements' by next to nothing, and Bi's in Bi₂Se₃ by over half."], "caution": "Some of these results are doubtful; see the notes after them.", "structure": {"cell": {"a": 6.101, "b": 3.494, "c": 5.898, "beta": 90.39}, "sites": [["Zr", "1a", 0, 0, 0], ["Ta", "1e", 0.5, 0.5, 0], ["S", "2m", 0.3439, 0, 0.2508], ["S", "2n", 0.1779, 0.5, 0.7451]], "relaxed_in": "r²SCAN+rVV10", "starting_structure": "a calculated one, made by putting other elements into a structure from the Materials Project or the Crystallography Open Database and relaxing it with the learned potential PET-OMat"}, "values": {"sites": {"Zr": {"Vzz_1e21_V_per_m2": -3.39, "asymmetry": 0.37, "isotope": "91Zr", "quadrupole_coupling_size_MHz": 14.4, "highest_NQR_line_MHz": 4.21}, "Ta": {"Vzz_1e21_V_per_m2": -12.8, "asymmetry": 0.49, "isotope": "181Ta", "quadrupole_coupling_size_MHz": 982, "highest_NQR_line_MHz": 205}, "S1": {"Vzz_1e21_V_per_m2": 1.54, "asymmetry": 0.85, "Vzz_axis": "along b", "isotope": "33S", "quadrupole_coupling_size_MHz": 2.59, "highest_NQR_line_MHz": 1.44}, "S2": {"Vzz_1e21_V_per_m2": 1.37, "asymmetry": 0.09, "Vzz_axis": "at 17° to its shortest bond (to Ta)", "isotope": "33S", "quadrupole_coupling_size_MHz": 2.29, "highest_NQR_line_MHz": 1.15}}}, "ground_state": {"method": "r²SCAN+rVV10", "program": "dft", "energy_above_hull_meV_per_atom": 42, "magnetic_order": "none"}, "notes_on_the_results": {"notes": ["By Löwdin's projections, S1's p orbital along the axis of Vzz holds 1.48 electrons, and the two across it 1.52 each on average; S2's p orbital along the axis of Vzz holds 1.50 electrons, and the two across it 1.53 each on average. These counts move charge from anions to cations, so they compare only between sites with like neighbours, and to about 0.03 electron. In our tests an imbalance of under 0.2 electron followed the gradient poorly.", "At Zr and Ta, a coarser mesh of k-points may change the gradient by up to a quarter, or by 0.04 × 10²¹ V/m² where it is small.", "Where the asymmetry is near 1, Vzz's sign and axis say little."]}, "run_times": {"this_property": ["r²SCAN+rVV10 single point with electric field gradients, 2 runs (6 atoms): 18 s (1,456 k-points) and 24 s (3,060 k-points) on 16 vCPUs (Intel Xeon).", "r²SCAN+rVV10 single point (6 atoms, 672 k-points): 11 s on 16 vCPUs (Intel Xeon).", "Together these used 14 vCPU-minutes."]}}